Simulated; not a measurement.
{"formula": "Zn2SeS", "space_group": "P3m1", "property": "point defect", "of": {"defect": "S vacancy"}, "method": {"name": "HSE06 supercell at one k-point, with the atoms held where r²SCAN left them after a search in PBEsol, and corrected for its size", "program": "VASP 6.6.1, with our DFT code for the band gap and the permittivities, and pydefect 0.10.1 for the correction", "known_error": "Seven anion vacancies' levels were 0.5 eV from measured ones on average."}, "notes": ["Charges from +2 to 0 were calculated, in a supercell of 48 atoms whose images lie 10.1 Å apart. There, at one mean-value k-point, away from Γ, VASP relaxed seven defect structures with PBEsol, and then, with r²SCAN, the best at each charge that the defect held. A relaxation stops, often at its first step in the second functional, once it is predicted to gain under 4 meV more in the first or 8 meV in the second, and that gain is counted. One that runs out of steps may have up to 50 meV left. The size correction (after Kumagai and Oba) uses a static permittivity of 8.7 to 9.2 by axis.", "The remaining notes are on the crystal's structure and ground state.", "The gap in r²SCAN is typically 20 to 30% too narrow, by our tests."], "caution": "Some of these results are doubtful; see the notes after them.", "values": {"host_band_gap_eV": 2.66, "stable_charges": null, "transition_levels": [{"charges": "+2/0", "above_valence_band_eV": 1.31, "below_conduction_band_eV": 1.35}]}, "structure": {"cell": {"a": 3.903, "c": 6.411}, "sites": [["Zn", "1a", 0, 0, 0], ["Zn", "1b", "1/3", "2/3", 0.4775], ["Se", "1a", 0, 0, 0.6166], ["S", "1b", "1/3", "2/3", 0.1136]], "relaxed_in": "r²SCAN", "starting_structure": "a calculated one from the Open Quantum Materials Database"}, "ground_state": {"method": "r²SCAN", "program": "our DFT code", "energy_above_hull_meV_per_atom": 16, "magnetic_order": "none"}, "notes_on_the_results": {"notes": ["VASP then ran HSE06 on three of the defect's structures and on the perfect cell, with the atoms held. Those are the states that were stable in r²SCAN or might become so, and the hybrid hasn't tested any other charge. The valence-band top is the perfect cell's highest level, moved by r²SCAN's step from its k-point to the true top, and the gap of 2.7 eV is HSE06's by our DFT code.", "The study in r²SCAN has these doubts. A separate search, for the crystal's doping limits, found this defect lower, with a formation energy at the valence-band top of 4.57 eV at a charge of −1 and 6.81 eV at −2. So which charges are stable isn't settled, nor is any level or energy that this undercuts. With the Fermi level at the conduction-band bottom, Se on S's site and a distant vacancy of Se together cost 0.7 eV less, so there this vacancy may turn into such a pair. The hybrid ran only on its structures, so a level beside a charge of −1 and −2 isn't settled here either.", "As the Fermi level rises through the gap, the defect's charge seems to go from +2 to 0. (+2/0) lies 1.31 eV above the valence-band top and 1.35 eV below the conduction-band bottom. It takes more than one electron at once (negative U), and there the charge +1 lies 0.41 eV higher. No negative state was found to be stable in the gap.", "Counting from the valence-band top, the study from r²SCAN's energies, in the same gap, has (+2/0) at 1.25 eV.", "At a charge of +2, its 4 nearest Zn (at first 2.33 to 2.37 Å away) move about 0.65 Å outwards. At a charge of 0, its 4 nearest Zn (at first 2.33 to 2.37 Å away) move by up to 0.4 Å outwards and 0.7 Å inwards.", "No run was made at a negative charge, since the search stops where PBEsol shows no level of the defect's own for more electrons, so such a state isn't ruled out.", "HSE06 often makes so wide a gap too narrow, by a few tenths of an eV or, in the widest, by over 2 eV, so levels may lie further from one edge or both than is given, and one just inside the true gap may be missed.", "The remaining notes are on the crystal's structure and ground state.", "Another structure of this formula, one from the Materials Project in space group P-4m2, lies 6 meV per atom below the crystal."]}, "run_times": {"this_property": ["Our DFT code, r²SCAN single point (4 atoms, 144 k-points): 4 s on 4 vCPUs (AMD EPYC).", "Our DFT code, HSE06 single point (4 atoms, 144 k-points): 11 s on 16 vCPUs (AMD EPYC).", "Our DFT code, r²SCAN single point with band energies (4 atoms, 288 k-points, bands at 4 k-points): 7 s on 4 vCPUs (AMD EPYC).", "Our DFT code, r²SCAN DFPT Γ-point phonons, permittivity and Born charges with their ground state (4 atoms, 240 k-points, further k-points of its own for the field's response): 36 s on 4 vCPUs (AMD EPYC).", "pydefect, finite-size charge corrections, 8 runs: 3 to 4 s each on 4 vCPUs (AMD EPYC), summing to 28 s.", "Its runs, timed or not, include those on the perfect crystal, and the semilocal search for the defect's structures."]}}